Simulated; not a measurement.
{"formula": "MnAsO4", "space_group": "Pnma", "property": "electric field gradients and quadrupole couplings", "method": {"name": "r²SCAN+U (U = 1.7 eV on Mn)", "program": "dft", "known_error": "In our tests on 74 crystals, none a known magnet or with a U, 83 quadrupole couplings lay typically 10% from the measured ones, but small ones can be far off, and in four salts with nearly degenerate d orbitals Fe's Mössbauer splittings were mostly 1.6 to 3 times too large."}, "notes": ["The gradients are for atoms at rest. Vzz is the tensor's principal value of largest size. A coupling is the size of eQVzz/h, for the isotope's tabulated quadrupole moment Q (Stone, IAEA, INDC(NDS)-0833, 2021). A site's number counts its element's sites in the structure's order.", "The gradients are those of the magnetic state, whose order, uneven filling of the orbitals or slight distortion can give a site a gradient or an asymmetry that the structure's symmetry forbids. Where it makes a site's atoms differ, the largest is given. An NQR line leaves out the hyperfine field of that order, which would split it.", "The remaining notes are on the crystal's structure and ground state.", "In our tests on oxides, the gap in r²SCAN with a U missed measured ones by 0.5 eV on average, and was about as often too wide as too narrow.", "r²SCAN+U can choose the wrong magnetic order, or give one to a crystal that really has none."], "caution": "The crystal's structure or ground state is in some doubt; see the notes after the results.", "values": {"sites": {"Mn": {"Vzz_1e21_V_per_m2": 2.47, "asymmetry": 0.74, "isotope": "55Mn", "quadrupole_coupling_size_MHz": 19.7, "highest_NQR_line_MHz": 5.44}, "As": {"Vzz_1e21_V_per_m2": -1.96, "asymmetry": 0.38, "Vzz_axis": "at 29° to its shortest bond (to O)", "isotope": "75As", "quadrupole_coupling_size_MHz": 14.8, "highest_NQR_line_MHz": 7.56}, "O1": {"Vzz_1e21_V_per_m2": 13.6, "asymmetry": 0.36, "isotope": "17O", "quadrupole_coupling_size_MHz": 8.44, "highest_NQR_line_MHz": 2.47}, "O2": {"Vzz_1e21_V_per_m2": 13.1, "asymmetry": 0.63, "isotope": "17O", "quadrupole_coupling_size_MHz": 8.13, "highest_NQR_line_MHz": 2.29}, "O3": {"Vzz_1e21_V_per_m2": 12.0, "asymmetry": 0.71, "isotope": "17O", "quadrupole_coupling_size_MHz": 7.46, "highest_NQR_line_MHz": 2.07}}}, "structure": {"cell": {"a": 10.073, "b": 6.033, "c": 4.958}, "sites": [["Mn", "4c", 0.2197, 0.25, 0.0719], ["As", "4c", 0.4043, 0.25, 0.5899], ["O", "4c", 0.0683, 0.25, 0.8505], ["O", "4c", 0.3823, 0.25, 0.2538], ["O", "8d", 0.1727, 0.5369, 0.2505]], "relaxed_in": "r²SCAN+U (U = 1.7 eV on Mn)", "starting_structure": "a calculated one from the Alexandria database"}, "ground_state": {"method": "r²SCAN+U", "program": "dft", "energy_above_hull_meV_per_atom": 36, "magnetic_order": "antiferromagnetic"}, "notes_on_the_results": {"notes": ["By Löwdin's projections, As's p orbital along the axis of Vzz holds 0.66 electrons, and the two across it 0.66 each on average. These counts move charge from anions to cations, so they compare only between sites with like neighbours, and to about 0.03 electron. In our tests an imbalance of under 0.2 electron followed the gradient poorly.", "The remaining notes are on the crystal's structure and ground state.", "The crystal lies 36 meV per atom above another structure of this formula, a measured one (COD 4344916) in space group P2_1/c.", "In rougher runs, whose k-points may differ, another magnetic order lies only 2.0 meV per Mn above the one that is given, and has a gap in r²SCAN+U that is about 0.6 eV narrower.", "The electrons with a U may settle in several states, and this is the lowest that a search found in this cell."]}, "run_times": {"this_property": ["r²SCAN+U single point with electric field gradients (24 atoms, 120 k-points, spin-polarised): 40 s on 16 vCPUs (AMD EPYC).", "r²SCAN+U single point (24 atoms, 120 k-points, spin-polarised): 49 s on 16 vCPUs (AMD EPYC).", "Together these used 24 vCPU-minutes."]}}